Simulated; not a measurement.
{"property": "binding of a point defect to a dislocation", "host": "GaN", "host_structure": "wurtzite", "dislocation": "threading mixed (a+c) dislocation", "burgers_vector": "1/3⟨11-23⟩, 6.08 Å long", "line": "[0001]", "glide_plane": "{1-100}", "form": "a bonding from a further search, split or spread over 8 Å", "defect": "As in place of N", "series": ["Substitutes for N, and its vacancy, at the threading mixed (a+c) dislocation in GaN, by defect", "As in place of N at the dislocations of GaN, by dislocation"], "definition": "The defect's energy in the perfect crystal less that at its best place found at the core, each over the same cell without it, so that a positive value means attraction. The defect is defined by the atoms added and removed, and may take any shape. The main value has the Fermi level at the middle of each method's own gap, and on each side the charge that HSE06 makes stable there, among those found. The cores' own bands keep their filling.", "cell": "A periodic cell of 672 atoms, 10.4 Å long along the line, has two straight dislocations of opposite sign. Each lies 17 Å from the nearest other, and the cell was strained to cancel its mean stress, except along the line. One dislocation takes the defect.", "method": "Plane-wave PAW DFT in our DFT code, at 0 K, with no vibrations or spin–orbit coupling. Every run has a cutoff of 330 eV (the middle of its fade, and below the program's default for many elements) and Gaussian smearing of 0.01 eV. r²SCAN relaxed the structures, at its own lattice. The values in HSE06 and a dielectric-dependent r²SCAN hybrid (18.4% exact exchange, which is 1/ε∞ in r²SCAN) are single points on those. Each supercell's energy follows our DFT code's search for lower electronic states, magnetic ones included. The reference is a perfect supercell of 672 atoms with the same length along the line. Forces are under 0.02 eV/Å, at the k-point (¼, ¼, ¼). Charged cells have Kumagai and Oba's correction, with r²SCAN's static permittivity (a mean of 9.9), and the two cells are aligned by the potential at the atoms farthest from the cores. A charge counts only where our own test finds its carriers bound to the defect, and not spread through the cell or along a core. A carrier that only a hybrid's own relaxation would trap is missed.", "search": "At the core the learned potential PET-MAD made 64 relaxations, from unlike sites and from random leaps. At each charge of the main search another learned potential relaxed 44 starts. DFT relaxed 28 structures: the lowest of those and some sites picked for their strain or bonding, and at other charges its own lowest and some with a bond opened. The perfect crystal was searched likewise, with 5 in DFT.", "known_errors": "This kind of calculation missed its small check against measurements. In Si, r²SCAN binds neutral O 44% and neutral B 90% more strongly than measured, and neutral Au 53% more weakly, though measurements average over sites. A weaker check of sites, mostly against images of nitride alloys, passed with 9 of 10: in eight cases in GaN, AlN and diamond (four from one experiment) r²SCAN puts the solute on the observed side of the core, as its size alone would, and in GaN it picks the dislocation that gathers more Al, but not the one that gathers more Mg. Binding energies in other hosts, and the charge levels, are unchecked. In 15 repeats, a cell with 1.8 times the atoms changed r²SCAN's binding by 0.025 eV (3%) on average, and by up to 0.08 eV (20%) for a charged dopant in GaAs. In 5, a longer line changed it by 0.016 eV (1%) on average. In 29 random cases, two searches from different seeds, one twice as wide and neither with exchanges of atoms, gave main values within 0.05 eV in 25. For a vacancy and an interstitial in SiC they differed by 0.6 and 0.7 eV (19 and 66%). In 6 cases the energy at some charge differed by over 0.1 eV, so the other charges and the levels are less sure. On 67 bindings in 14 semiconductors, r²SCAN in VASP differed by 0.024 eV (2%) on average, and at most by 0.18 eV (43%), for Cu in InP. That leaves out five in which VASP ended in another spin state, and those in which it gave no value. In 58 tests of r²SCAN, PBEsol and RPBE on small cells, these settings gave forces within 0.5% of those at 600 eV with the default cores.", "doubts": ["Some of these results are doubtful; see the notes after them."], "charge": {"at_the_core": 0, "in_the_perfect_crystal": 0}, "binding_energy_eV": {"r²SCAN": 3.9, "HSE06": 4.05, "dielectric-dependent r²SCAN hybrid": 4.22}, "by_charge": {"+2": {"r²SCAN in the perfect crystal": "leaves holes in a band"}, "+1": {"r²SCAN at the core": "1 N + 1 Ga at 2.04–2.48 Å, 1.0 μB", "r²SCAN in the perfect crystal": "4 Ga at 2.27–2.31 Å, 1.0 μB", "binding_eV": {"r²SCAN": 4.71, "HSE06": 5.02}}, "0": {"r²SCAN in the perfect crystal": "4 Ga at 2.26 Å, 0.0 μB", "binding_eV": {"r²SCAN": 3.9, "HSE06": 4.05}}, "−1": {"r²SCAN in the perfect crystal": "not calculated"}, "−2": {"r²SCAN at the core": "4 Ga + 1 N at 2.39–2.88 Å, 0.0 μB, but not stable while the clean core is neutral, so the core itself may hold these carriers", "r²SCAN in the perfect crystal": "leaves electrons in a band"}}, "charge_levels": {"about": "Transitions between the charges that count, in eV above the perfect crystal's valence edge, so with no shallow, hydrogen-like ones. HSE06 has only the charges that r²SCAN makes stable, or nearly so, in or near its gap, at the core or in the crystal. The core's are given only within the window in which the clean core stays neutral, as judged by the clean array's bands and by opening or forming a bond to trap two carriers, with like trials of one.", "r²SCAN": {"crystal's_gap": 2.37, "in_the_perfect_crystal": {"+1/0": 0.07}, "at_the_core": {"+2/+1": 0.72, "+1/0": 0.88}}, "HSE06": {"crystal's_gap": 3.21, "in_the_perfect_crystal": {"+1/0": 0.36}, "at_the_core": {"+2/+1": 1.33, "+1/0": 1.33}}}, "by_place": {"about": "r²SCAN's binding at each unlike place that it relaxed, with the charge 0 there and in the perfect crystal.", "columns": ["x from the core's middle (Å)", "y", "the clean site's volume (% over the crystal's)", "nearest atoms", "binding (eV)"], "rows": [[0.9, -3.5, 15.9, "1 N + 1 Ga at 2.02–2.46 Å", 3.9], [0.8, -3.5, 15.9, "1 N + 2 Ga at 2.08–2.56 Å", 3.5], [0.5, -3.7, 15.9, "4 Ga + 1 N at 2.38–2.89 Å", 2.83], [-1.1, -3.1, 12.2, "4 Ga + 1 N at 2.36–2.83 Å", 2.39], [-9.2, 9.7, 0.0, "4 Ga at 2.26–2.27 Å", 0.04, "between the dislocations"], [-1.2, 5.1, -7.5, "4 Ga at 2.25–2.32 Å", -0.55]]}, "structures_in_r²SCAN": {"about": "Of the main states. Atoms are given in Å from the guest, with z along the line, and at the core y normal to {1-100}. The crystal's nearest neighbours are 1.95 Å apart. A Löwdin charge depends on its basis, and suits only a comparison of the two places.", "clean_core": {"period_ang": 5.18, "in_5.18_ang_of_line": {"rings_of_3_4_5_or_7_atoms": {"4": 2}, "atoms_without_their_four_usual_neighbours": {"Ga bonded to 3 N": 2, "N bonded to 3 Ga": 2}}, "shortest_and_longest_bonds_ang": {"Ga–N": [1.84, 2.31]}, "least_and_greatest_bond_angle_deg": [81, 143]}, "at_the_core": {"ang_from_the_core's_middle": 3.6, "side": "away from the extra half-plane (stretched)", "clean_site's_Voronoi_volume_percent_over_the_crystal's": 15.9, "clean_site's_neighbours": {"Ga": 4}, "electron's_potential_energy_at_the_clean_site_over_the_far_atoms'_eV": -0.11, "ang_off_its_site": 0.65, "host_atoms_that_moved_over_0.3_bonds": 4, "Lowdin_charge_e": 0.21, "moment_added_to_the_cell_muB": 0.0, "atoms": ["As 0.00 0.00 0.00", "N 1.55 0.56 -1.16", "Ga 1.65 0.59 1.73", "Ga -0.38 -2.39 0.80", "Ga -2.52 0.65 0.07", "Ga 1.83 2.41 -0.52", "N -2.44 0.48 1.98", "Ga 3.08 -0.56 -0.90", "Ga -0.76 -0.27 -3.17", "N 3.12 -0.53 1.06", "N 1.87 2.46 1.41", "N -0.52 -2.31 -2.54"]}, "in_the_perfect_crystal": {"nearest_atoms": "4 Ga at 2.26 Å", "ang_off_its_site": 0.03, "host_atoms_that_moved_over_0.3_bonds": 0, "Lowdin_charge_e": -0.21, "moment_added_to_the_cell_muB": 0.0, "relaxation_volume_from_the_cell's_pressure_ang3": 17.1, "atoms": ["As 0.00 0.00 0.00", "Ga -1.84 1.06 0.76", "Ga 0.00 -2.12 0.76", "Ga 1.84 1.06 0.76", "Ga 0.00 0.00 -2.26", "Ga 0.00 0.00 3.20", "N 1.64 0.95 -2.67", "N 0.00 -1.90 -2.67", "N -1.64 0.95 -2.67", "N -1.65 2.84 0.02", "N 3.29 0.01 0.02", "N -3.29 0.01 0.02", "N 1.64 -2.85 0.02", "N 1.65 2.84 0.02", "N -1.64 -2.85 0.02", "N 1.65 0.95 2.69", "N 0.00 -1.90 2.69", "N -1.65 0.95 2.69"]}}, "notes_on_the_results": {"doubts": ["Atoms over two bonds from the defect moved by up to 0.7 Å, so the core has shifted or been rebuilt, and the value holds for one defect in each 10 Å of line."]}, "run_times": ["r²SCAN relaxation of the host alone in the dipole's cell, with a search for lower electronic states, in our DFT code (672 atoms): 1,044 s on 32 vCPUs (AMD EPYC).", "a search of a defect's sites and shapes, with the learned potential PET-MAD, 2 runs (672 atoms): 148 to 309 s each on 16 vCPUs (Intel Xeon).", "r²SCAN relaxation of the defect in the dipole's cell, with a search for lower electronic states, in our DFT code, 6 runs (672 atoms): 1,191 to 3,063 s each on 32 vCPUs (AMD EPYC, Intel Xeon).", "relaxations with a learned potential, and not DFT, 9 runs (672 atoms): 5 to 19 s each on one shared H100.", "r²SCAN relaxation of the defect in the dipole's cell, with a search for lower electronic states, in our DFT code, 22 runs (672 atoms): 44 to 149 s each on one H100.", "r²SCAN relaxation of the host after the guest has left, in the dipole's cell, with a search for lower electronic states, in our DFT code, 9 runs (672 atoms): 43 to 65 s each on one H100.", "HSE06 single point of the defect in the dipole's cell, with a search for lower electronic states, in our DFT code, 4 runs (672 atoms): 99 to 103 s each on one H100.", "HSE06 single point of the host alone in the dipole's cell, with a search for lower electronic states, in our DFT code (672 atoms): 86 s on one H100.", "r²SCAN relaxation of carriers that the clean core traps, in the dipole's cell, with a search for lower electronic states, in our DFT code, 10 runs (672 atoms): 954 to 6,471 s each on 32 vCPUs (AMD EPYC, Intel Xeon).", "r²SCAN relaxation of the host after the guest has left, in the dipole's cell, with a search for lower electronic states, in our DFT code (672 atoms): 1,127 s on 32 vCPUs (AMD EPYC).", "HSE06 single point of carriers that the clean core traps, in the dipole's cell, with a search for lower electronic states, in our DFT code, which lacked memory, which ended unfinished: 1,293 s on 60 vCPUs (Intel Xeon).", "HSE06 single point of carriers that the clean core traps, in the dipole's cell, with a search for lower electronic states, in our DFT code (672 atoms): 4,823 s on 32 vCPUs (Intel Xeon).", "dielectric-dependent r²SCAN hybrid single point of the defect in the dipole's cell, with a search for lower electronic states, in our DFT code (672 atoms): 127 s on one H100.", "dielectric-dependent r²SCAN hybrid single point of the host alone in the dipole's cell, with a search for lower electronic states, in our DFT code (672 atoms): 103 s on one H200.", "r²SCAN relaxation of the host alone in the perfect supercell, with a search for lower electronic states, in our DFT code (672 atoms): 531 s on 32 vCPUs (AMD EPYC).", "r²SCAN relaxation of the defect in the perfect supercell, with a search for lower electronic states, in our DFT code, 2 runs (672 atoms): 1,444 to 1,723 s each on 32 vCPUs (AMD EPYC).", "r²SCAN relaxation of the defect in the perfect supercell, with a search for lower electronic states, in our DFT code, 3 runs (672 atoms): 45 to 237 s each on one H100.", "HSE06 single point of the defect in the perfect supercell, with a search for lower electronic states, in our DFT code, 2 runs (672 atoms): 100 to 112 s each on one H100.", "HSE06 single point of the host alone in the perfect supercell, with a search for lower electronic states, in our DFT code (672 atoms): 81 s on one H100.", "dielectric-dependent r²SCAN hybrid single point of the defect in the perfect supercell, with a search for lower electronic states, in our DFT code (672 atoms): 125 s on one H100.", "dielectric-dependent r²SCAN hybrid single point of the host alone in the perfect supercell, with a search for lower electronic states, in our DFT code (672 atoms): 99 s on one H200."]}